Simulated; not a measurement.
{"formula": "LaMnSi2", "space_group": "Cmcm", "property": "dilute substitutional solute", "of": {"solute": "P"}, "method": {"name": "r²SCAN supercell, relaxed in a fixed cell and corrected for its strain", "program": "dft", "known_error": "In pure non-magnetic metals, plain r²SCAN missed 22 measured heats of solution by 0.13 eV on average and up to 0.5, 32 changes of volume by 0.6 Å³ and up to 3.8, with transition metals' the worst, and 18 bindings with a vacancy by 0.07 eV and up to 0.2, and all three heats at saturation were 0.3 to 0.7 eV too high; no compound was checked; no magnet was checked in this functional."}, "notes": ["One atom of P took the place of one of Si or Mn or La in an antiferromagnetic supercell of 80 atoms that repeats every 9.3 Å, and the atoms were relaxed in the fixed cell. Each of four unlike sites was calculated.", "An element's sites are numbered in the order in which the structure lists them.", "The remaining notes are on the crystal's structure and ground state.", "r²SCAN can give a metal moments that are too large, or that the real one lacks, and can choose the wrong order."], "caution": "Some of these results are doubtful; see the notes after them.", "structure": {"cell": {"a": 4.268, "b": 17.694, "c": 4.159}, "sites": [["La", "4c", 0, 0.0995, 0.25], ["Mn", "4c", 0, 0.7508, 0.25], ["Si", "4c", 0, 0.3272, 0.25], ["Si", "4c", 0, 0.4668, 0.25]], "relaxed_in": "r²SCAN", "starting_structure": "a measured one from the Crystallography Open Database"}, "values": {"replaces": "Si", "site": ["Si", "4c", 0, 0.3272, 0.25], "heat_of_solution_from_its_element_eV": -1.04, "chemical_potential_of_the_replaced_atom_for_that_heat_from_its_element_eV": -0.33, "heat_of_solution_at_saturation_eV": 0.95, "change_of_volume_Å3_per_solute_atom": -1.3}, "ground_state": {"method": "r²SCAN", "program": "dft", "energy_above_hull_meV_per_atom": 0, "magnetic_order": "antiferromagnetic"}, "notes_on_the_results": {"notes": ["Its heat of solution on Si1 is −1.04 eV, counted from black P (space group Cmce; measured enthalpies usually start from red P or else from white P, which lies higher), so dissolving it gives off heat. That is for the growth of the host that favours the solute most, with a chemical potential, counted from the element at 0 K, of −0.33 eV for Si, in equilibrium with solid LaMn₂Si₂ from the Materials Project and solid La₆Si₁₁ (structure by analogy). The heat would be −0.79 eV on Si2, 0.75 eV on Mn and 2.11 eV on La, in the growth that favours each. So those differences needn't be site preferences. The P prefers the site of Si1 to that of Mn by 1.81 eV where the host is grown poorest in Si, and the site of Si1 to that of Mn by 1.60 eV where it is poorest in Mn or La. At saturation the heat on Si1 is 0.95 eV, with chemical potentials, counted from the elements at 0 K, of −1.80 eV for P and −0.13 eV for Si, in equilibrium with solid LaP from the Materials Project and solid MnSi from the Materials Project. The higher the heat at saturation, the less dissolves.", "With the P on Si1, relaxing moves the nearest atoms: 1 Si by 0.05 Å outwards; 4 Mn by 0.01 Å outwards. The P ends 0.18 Å off the site, and as nearest neighbours has 4 Mn at 2.41 to 2.44 Å and 1 Si at 2.70 Å. By the cell's stress and the host's bulk modulus, each atom of P would shrink the crystal by 1.3 Å³, or 6% of a mean atom's volume. The P has next to no moment.", "On Si2 the P would change the volume by −0.4 Å³, and has 3 Si at 2.39 to 2.68 Å. On Mn it would change the volume by +3.3 Å³, ends 0.69 Å off the site, and has 1 Si at 2.26 Å and 2 Mn at 2.45 Å. On La it would change the volume by −6.0 Å³, ends 1.34 Å off the site, and has 4 Mn at 2.39 to 2.43 Å and 1 Si at 2.69 Å.", "No site between the atoms was calculated. Each cell was relaxed again after the P had been pushed 0.3 Å off its place, so that no symmetry could hold it. That lowered the cell's energy by 0.32 eV for the lone P on Mn, and the results above are for that form. A lower form may still have been missed. Zero-point motion and the entropy of vibrations are left out."]}, "run_times": {"this_property": ["Choice of a supercell: 2 s on 16 vCPUs (Intel Xeon).", "r²SCAN single point (16 atoms, 540 k-points, spin-polarised): 1.8 min on 4 vCPUs (Intel Xeon 6975P-C).", "r²SCAN single point, 2 runs (16 atoms, 540 k-points, spin-polarised): 4.8 to 4.9 min each on 4 vCPUs (Intel Xeon).", "r²SCAN single point, 5 runs (80 atoms, 108 k-points, spin-polarised): 4.8 to 8.0 min each on 32 vCPUs (AMD EPYC), summing to 29 min.", "r²SCAN relaxation in a fixed cell, 13 runs (80 atoms, 12 k-points, spin-polarised): from 2.0 min (4 steps) to 5.6 min (12 steps) on 16 vCPUs (AMD EPYC), summing to 39 min.", "Together these used 27 vCPU-hours.", "Its runs, timed or not, include those on the perfect crystal, but not any shared ones behind its elements' energies and its competing phases."]}}